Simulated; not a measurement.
{"formula": "SiBCNH3Cl5", "space_group": "P2_1/m", "property": "spin–orbit splittings at the band edges", "method": {"name": "r²SCAN with spin–orbit coupling", "program": "dft", "known_error": "In our tests on 11 semiconductors with no atom heavier than tellurium, r²SCAN's split-off energies were typically 5% under the measured ones (in Carrier and Wei, arXiv:cond-mat/0403409), while its gaps are usually too narrow, and its spin splittings have had only one test against measurement (Sakano et al., arXiv:1205.3005)."}, "notes": ["The bands, and so the gap, were made self-consistent with spin–orbit coupling, with no atom moved.", "The crystal has an inversion, which with time reversal keeps every level twofold, so no band's spins are split.", "Coordinates of k are in the reciprocal axes of the conventional cell.", "The remaining notes are on the crystal's structure and ground state.", "In a crystal of molecules, the gap in r²SCAN+rVV10 was typically 35 to 45% narrower than by G₀W₀ in our tests."], "structure": {"cell": {"a": 7.065, "b": 6.736, "c": 8.899, "beta": 94.73}, "sites": [["Si", "2e", 0.2201, 0.25, 0.1524], ["B", "2e", 0.0976, 0.25, 0.4361], ["C", "2e", 0.8428, 0.25, 0.2276], ["N", "2e", 0.048, 0.25, 0.2794], ["H", "2e", 0.8229, 0.25, 0.1052], ["H", "4f", 0.2248, 0.6183, 0.7301], ["Cl", "2e", 0.0999, 0.25, 0.9364], ["Cl", "2e", 0.3352, 0.25, 0.514], ["Cl", "2e", 0.919, 0.25, 0.5643], ["Cl", "4f", 0.3865, 0.0044, 0.1755]], "relaxed_in": "r²SCAN+rVV10", "starting_structure": "a measured one from the Crystallography Open Database"}, "values": {"r²SCAN_gap_without_the_coupling_eV": 5.37, "r²SCAN_gap_with_the_coupling_eV": 5.37, "valence_top_at": "zone-boundary point k = (0, 0, 0.5)", "conduction_bottom_at": "near k = (0.5, 0.17, 0)", "valence_spin_splitting_meV": 0, "valence_spin_splitting_coefficient_α_eV_Å": 0, "conduction_spin_splitting_meV": 0, "conduction_spin_splitting_coefficient_α_eV_Å": 0}, "ground_state": {"method": "r²SCAN+rVV10", "program": "dft", "energy_above_hull_meV_per_atom": 112, "magnetic_order": "none"}, "notes_on_the_results": {"notes": ["Without the coupling, neither edge is a threefold level that lies clear of the other bands, so no split-off energy is given."]}, "run_times": {"this_property": ["r²SCAN single point (24 atoms, 24 k-points): 12 s on 4 vCPUs (AMD EPYC).", "r²SCAN single point (24 atoms, 96 k-points): 9 s on 16 vCPUs (AMD EPYC).", "r²SCAN single point with band energies, 3 runs (24 atoms, 24 k-points): from 7 s (bands at 15 k-points) to 14 s (bands at 77 k-points) on 16 vCPUs (AMD EPYC), summing to 32 s.", "r²SCAN+SOC single point with band energies (24 atoms, 24 k-points, with a search for the band edges over many further k-points): 15 s on 16 vCPUs (AMD EPYC).", "Together these used 16 vCPU-minutes."]}}